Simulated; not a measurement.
{"step": "cyclo[CH(SiI)CHCHCHCH]* → (Cp)* + SiI*", "abbreviations": {"Cp": "cyclopentadienyl, C5H5"}, "face": "NbSi₂(10-12)", "about": "Part of a network of reactions for the thermal atomic layer deposition of NbSi2 on itself. The slab was cut from the crystal at rev-vdW-DF2's lattice (a = 4.810, c = 6.607 Å), and is 7.6 Å thick, with its lowest 52% of atoms held and Si outermost. In rev-vdW-DF2 it had the lowest surface energy, by only 1 to 3%, of 24 endings of 6 low-index faces that aren't polar, each in its smallest cell, at chemical potentials midway between those of the film's equilibria with its two neighbouring solids. In rev-vdW-DF2's tests of this slab with Cl, CO and an adatom, a finer k-mesh than the energies' moved an energy of adsorption by up to 0.006 eV (0.5%), a wider cell (where the site was the same) by 0.01 eV (1.0%), and more held layers by 0.03 eV (2.5%), where the percentages are of those energies' mean size.", "method": "Plane-wave PAW DFT in our DFT code. rev-vdW-DF2 made the structures and vibrations, from starts that learned potentials proposed, and r²SCAN+rVV10, optB88-vdW and RPBE are single points on those structures. optB88-vdW is close kin to rev-vdW-DF2, so their agreement shows little, and RPBE has no dispersion, so it binds large fragments too weakly. A star marks what is adsorbed. Each fragment is alone in its cell on a clean face, where a film that grows is crowded and rough. Energies are electronic, with no zero-point energy unless they say so. The slab is Nb27Si60, with its lowest 45 atoms held, in a cell of 1.53 nm² by 25 Å, with a dipole correction. Its k-mesh is 2×2 shifted for structures and 3×3 shifted for energies, which are extrapolated from a Gaussian smearing of 0.2 eV. Each energy had a search for lower electronic states. rev-vdW-DF2's also tested for a magnet, and the other methods have spin only where it found one. Wavenumbers are with the slab held still, so by the reduced mass the stretch of a bond to one of its atoms is too low, by up to about half where that atom is much the lighter. Reactants and products are each at their lowest found, and apart, from runs that aren't among those timed here. Atoms count as bonded within 1.22 times the sum of their covalent radii plus 0.1 Å, and hollows of different stacking aren't told apart.", "search": "The learned potential PET-MAD began 18 scans and 40 guesses with the bonds half made, and refined the lowest, which it also tried at 24 other places. Another learned potential climbed from 32 copies of the lowest tops. DFT tried 3 of the lowest paths, and a lower one may exist. Moves between sites and conformers are taken to be faster than the step. One calculator jumped between all these structures, which is the likely cause of any warning on its trajectory's energy.", "known_errors": ["Against 15 barriers of small molecules on Ru, Rh, Ir and NiAl, derived from measurements (three are those of functionals that match molecular beams, one of them RPBE), the mean absolute error was 0.41 eV (46% of the mean size) in rev-vdW-DF2, 0.50 (55%) in r²SCAN+rVV10, 0.35 (39%) in optB88-vdW and 0.16 (18%) in RPBE. On average rev-vdW-DF2 put the 7 from the gas 0.56 eV (77%) too low, the 5 splittings on the surface 0.29 eV (31%) too low and the 3 recombinations 0.28 eV (22%) too high. In rev-vdW-DF2, 29 differences between them of over 0.2 eV (0.87 on average) were 58% off, and 86% had the right sign. So rev-vdW-DF2 missed our pass mark (0.2 eV and 25%, with differences under 50% off and 85% right in sign). RPBE met it. Trends between faces are barely tested. No measured case had a halogen, a precursor or a large ligand, or was on Mo or a silicide.", "A random 162 steps were searched again on PET-MAD alone, about three times as hard and from another seed. In rev-vdW-DF2 its top was over 0.1 eV lower (about 14% of a typical barrier) in 24, and that much higher in 11. Only 10 of the lower ones were converged saddles that lead to the products, and those were at most 0.5 eV lower.", "As a test of the program alone, VASP made r²SCAN+rVV10 single points on the same structures for 1099 steps of smaller fragments without spin. Its barriers differed from our DFT code's by a mean 0.004 eV (0.6% of their mean size), and by at most 0.03."], "outcome": "The top is a saddle that was converged on DFT's forces, with a negative curvature along its mode. DFT relaxations from its two sides gave the structures before and after it. Those could stop at 0.05 eV/Å, so either may be a shelf and no true minimum.", "top_above_the_reactants_eV": {"rev-vdW-DF2": 0.52, "r²SCAN+rVV10": 0.6, "optB88-vdW": 0.48, "RPBE": 0.4, "range": "0.20 eV, 40% of their mean size (0.12 eV without RPBE)"}, "reaction_energy_eV": {"rev-vdW-DF2": -0.3, "r²SCAN+rVV10": -0.39, "optB88-vdW": -0.3, "RPBE": -0.54, "range": "0.24 eV, 63% of their mean size (0.09 eV without RPBE)", "signs": "agree"}, "rates": {"about": "By transition-state theory, at kT/h over the highest in free energy of the top and the two sides, with no tunnelling, diffusion or count of equivalent paths. Where two fragments meet, a constant is per site, and is to be multiplied by both coverages. The adsorbate's atoms vibrate harmonically on a rigid slab, with imaginary modes and those under 50 cm⁻¹ raised to that, which understates the entropy of what is loosely bound.", "°C": [200, 300, 400], "forward": {"rev-vdW-DF2_zero_point_change_to_the_top_eV": -0.02, "rev-vdW-DF2_prefactor_over_the_top_at_300_°C_per_s": "8.1e+13", "log10_rate_constant_per_s": {"rev-vdW-DF2": [8.5, 9.5, 10.2], "r²SCAN+rVV10": [7.6, 8.7, 9.6], "optB88-vdW": [8.9, 9.8, 10.5], "RPBE": [9.8, 10.6, 11.1], "range": [2.2, 1.9, 1.5], "range_without_RPBE": [1.3, 1.1, 0.9]}}, "backward": {"rev-vdW-DF2_zero_point_change_to_the_top_eV": -0.01, "rev-vdW-DF2_prefactor_over_the_top_at_300_°C_per_s": "7.7e+12", "log10_rate_constant_per_s": {"rev-vdW-DF2": [4.3, 5.8, 6.9], "r²SCAN+rVV10": [2.3, 4.2, 5.5], "optB88-vdW": [4.7, 6.1, 7.1], "RPBE": [3.1, 4.8, 6.0], "range": [2.4, 1.9, 1.6], "range_without_RPBE": [2.4, 1.9, 1.6]}}}, "in_rev-vdW-DF2": {"apart": {"cyclo[CH(SiI)CHCHCHCH]*": "I to 1 Si; Si to 2 Nb and 2 Si; C to 1 Si (×2); C to 1 Nb (×2)", "(Cp)*": "C to 1 Nb (×2); C to 1 Si", "SiI*": "Si to 2 Nb and 2 Si"}, "along_the_path": {"before": {"eV_against_the_top_on_the_structures_mesh": -0.54, "parting_Si2–C3_Å": 1.97, "bonded": "I to 1 Si; Si to 2 Nb and 3 Si; C to 1 Si (×2)"}, "top": {"eV_against_the_top_on_the_structures_mesh": 0.0, "parting_Si2–C3_Å": 2.7, "bonded": "Si to 2 Nb and 2 Si; C to 1 Si"}, "after": {"eV_against_the_top_on_the_structures_mesh": -0.08, "parting_Si2–C3_Å": 3.29, "bonded": "Si to 2 Nb and 3 Si; C to 1 Si"}}, "at_the_top": {"bonds_to_the_slab_Å": {"Si2–Si(s)": [2.59, 2.6], "Si2–Nb(s)": [2.66, 2.66], "C11–Si(s)": [2.0]}, "own_bonds_Å": {"I1–Si2": 2.6, "C3–C5": 1.38, "C5–C7": 1.43, "C7–C9": 1.37, "C3–C11": 1.48, "C9–C11": 1.48}, "bader_charge_e": -0.75, "bader_charges_e": {"I1": -0.39, "Si2": 0.15, "C3": -0.12, "C5": -0.03, "C7": -0.04, "C9": -0.06, "C11": -0.53}, "work_function_eV": {"clean": 4.98, "with_it": 4.72}, "d_band_centre_of_the_bonded_atoms_when_clean_eV": 0.6, "largest_move_of_a_slab_atom_Å": 0.12, "wavenumbers_cm-1": "84i 28 43 61 83 97 126 146 215 228 276 309 542 626 739 756 801 806 876 889 912 953 978 1042 1063 1098 1204 1268 1370 1393 1495 2961 3108 3117 3126 3135", "structure_Å": "I1 0.00 0.00 2.60; Si2 -0.48 -1.47 0.51; C3 -1.35 -3.24 2.36; H4 -0.30 -3.08 2.61; C5 -2.44 -2.58 2.90; H6 -2.40 -1.66 3.47; C7 -3.63 -3.31 2.57; H8 -4.64 -3.01 2.86; C9 -3.29 -4.42 1.85; H10 -3.97 -5.19 1.48; C11 -1.83 -4.42 1.62; H12 -1.30 -5.36 1.82; Nb(s) -2.17 -1.82 -1.51; Nb(s) 0.88 -3.02 -1.17; Si(s) -1.32 0.66 -0.69; Si(s) 1.75 -0.56 -0.48; Si(s) -1.49 -4.12 -0.33"}}, "doubts": ["Some of these results are doubtful; see the notes after them."], "notes_on_the_results": {"doubts": ["SiI* has a pose 0.26 eV lower in rev-vdW-DF2 that counts as broken, though its Si–I distance is only 3.29 Å, so its energy depends on where a bond is taken to end."]}, "run_times": ["a search for a fragment's poses with the learned potential PET-MAD (99 atoms): 893 s on 16 vCPUs (AMD EPYC).", "a search for a step's saddles with the learned potential PET-MAD (99 atoms): 928 s on 16 vCPUs (AMD EPYC).", "rev-vdW-DF2 search for a saddle and its ends in our DFT code, with the learned potential PET-MAD choosing the steps, 2 runs (99 atoms): 627 to 1,168 s each on 16 vCPUs (AMD EPYC, Intel Xeon).", "rev-vdW-DF2 relaxation of a slab in our DFT code (87 atoms): 33 s on 16 vCPUs (AMD EPYC).", "rev-vdW-DF2 single point on a slab in our DFT code, with a search for lower electronic states, 3 runs (87 to 99 atoms): 16 to 315 s each on 16 vCPUs (AMD EPYC, Intel Xeon).", "r²SCAN+rVV10 single point on a slab in our DFT code, with a search for lower electronic states, 2 runs (87 to 99 atoms): 89 to 140 s each on 16 vCPUs (AMD EPYC).", "optB88-vdW single point on a slab in our DFT code, with a search for lower electronic states, 2 runs (87 to 99 atoms): 48 to 49 s each on 16 vCPUs (AMD EPYC).", "RPBE single point on a slab in our DFT code, with a search for lower electronic states, 2 runs (87 to 99 atoms): 24 to 122 s each on 16 vCPUs (AMD EPYC, Intel Xeon).", "searches for saddles and their ends with a learned potential, and not DFT (99 atoms): 41 s on one shared H100.", "rev-vdW-DF2 force constants of an adsorbate by finite differences in our DFT code, 2 runs (99 atoms): 493 to 1,074 s each on 16 vCPUs (AMD EPYC, Intel Xeon)."]}